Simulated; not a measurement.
{"formula": "PdAg2F", "space_group": "P-6m2", "property": "orbital make-up of the electronic states", "method": {"name": "r²SCAN, with Löwdin's projections of the states", "program": "our DFT code", "known_error": "In our tests on 61 crystals, our DFT code and VASP agreed within 0.05 eV on a centre and 1 point on a share nine times in ten, but another choice of orbitals often changes a share by 10 to 60% of itself, and typically moves a centre by 0.1 eV, or by 0.3 for an early metal's d and 0.7 for a metal's p."}, "notes": ["Our DFT code projects the states on free atoms' orbitals, made orthogonal by Löwdin's method, and our own script averages over energy, so counts and shares are approximate.", "A shell's centre is the mean energy of the middle 80% of its filled states, over all its element's atoms, and its marks are the means around their 10% and 90% points. Its count includes its share of the bonds, so a formally empty shell has one too.", "What a shell has below the lowest energy that is counted, as in the 2s bands of N, O and F, is left out, so its count can be short.", "Energies are from the Fermi level, and states are counted down to −12 eV. A shell may have gaps between its marks, so its centre is a mean and needn't be a level. Weight in a distant band can pull a mark far out, and the centre too.", "Densities of states are of both spins, and are converged to about 5%, except beside narrow peaks and in dips. Those at the Fermi level are averaged over about 0.1 eV, so beside a steep edge they take in its tail.", "The rest of the states lies in shells that aren't named, such as most elements' outer s, or in no orbital, as between the atoms. Most metals' empty p shells aren't projected on, so their neighbours' counts and shares take in part of that weight."], "values": {"filled_shells": {"Pd 4d": {"electrons_per_atom": 9.4, "centre_eV": -1.92, "lower_mark_eV": -4.1, "upper_mark_eV": -0.6}, "Ag 4d": {"electrons_per_atom": 9.9, "centre_eV": -3.56, "lower_mark_eV": -5.1, "upper_mark_eV": -1.8}, "F 2p": {"electrons_per_atom": 5.7, "centre_eV": -4.48, "lower_mark_eV": -6.2, "upper_mark_eV": -2.1}}, "states_at_the_fermi_level_per_eV_per_atom": 0.29, "mean_states_per_eV_per_atom_in_ranges_from_the_fermi_level": {"−1.5 to 0 eV": 0.93, "−0.3 to 0 eV": 0.32, "0 to 0.3 eV": 0.2, "0 to 1.5 eV": 0.18}, "shares_at_the_fermi_level_percent": {"Pd 4d": 70, "Ag 4d": 5, "F 2p": 3, "the rest": 22}, "states_at_the_fermi_level_per_eV_per_atom_of_its_element": {"Pd 4d": 0.82, "Ag 4d": 0.031, "F 2p": 0.033}}, "structure": {"cell": {"a": 2.889, "c": 8.124}, "sites": [["Pd", "1a", 0, 0, 0], ["Ag", "2h", "1/3", "2/3", 0.2782], ["F", "1b", 0, 0, 0.5]], "relaxed_in": "r²SCAN", "starting_structure": "a calculated one from the Alexandria database"}, "ground_state": {"method": "r²SCAN", "program": "our DFT code", "energy_above_hull_meV_per_atom": 23, "magnetic_order": "none"}, "notes_on_the_results": {"notes": ["Within 1.5 eV of the Fermi level the density of states, per eV and atom and averaged over about 0.1 eV, is highest (2.11) at −0.75 eV. It stays above half of that from −1.08 to −0.58 eV. Within 1.5 eV of the Fermi level it is lowest (0.17) at +1.45 eV."]}, "run_times": {"this_property": ["Our DFT code, r²SCAN single point with density of states (4 atoms, 980 k-points, 5,408-point k-mesh for the density of states): 26 s on 4 vCPUs (AMD EPYC)."]}}